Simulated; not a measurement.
{"material": "amorphous Hf₃₉Y₂₃Ta₂₂Zr₁₆ oxide", "family": "amorphous high-κ oxides", "design": {"base": "Hf", "second": "Zr", "second_percent": 16, "third": "Ta", "third_percent": 22, "fourth": "Y", "fourth_percent": 23, "nitrogen": 0}, "nominal_atomic_percent": {"Hf": 13.02, "O": 66.61, "Ta": 7.35, "Y": 7.68, "Zr": 5.34}, "method": "One cell of this glass, which learned potentials quenched from the melt and DFT then relaxed. One cell's values scatter about the glass's. Springs kept the hot anions from pairing. So fast a quench leaves more disorder than a real glass has, and the composition may really crystallise or unmix. VASP then calculated the cells in r²SCAN+rVV10 at one k-point, without spin. A cell counts as relaxed if no force is over 0.15 eV/Å. A learned potential proposes how the ions follow a strain or a field, and directions in which it slides are pinned. That can leave one cell's modulus a fifth too high. The moduli are Voigt's averages, an upper bound. Neighbours are counted within 1.32 times the cation's usual distance to its three nearest anions, and their means are over the cations. The mean bond length averages each kind of bond's median. The formation energy is from the elements' crystals and molecules, whose runs had their own cutoff and k-meshes, with no correction. The electrons' responses are plain r²SCAN's. The spectrum is of independent electrons on a finer mesh, with the empty bands raised by HSE06's shift. Tauc's line is fitted where α is 30,000 to 200,000 per cm, and no gap is given where it ends well below the cells' lowest transitions. The index is at 633 nm, from ε∞ in a finite field, with that spectrum's dispersion.", "check_against_measurements": {"summary": "Against measurements on dense films and bulk glasses of oxides and oxynitrides, this method's mean error, and its root-mean-square error in a change, were: density 1% low and 5% (45 cases); Young's modulus 18% low and 21% (29 cases); index 1% high and 3% (34 cases); dielectric constant κ 3% low and 37% (76 cases); Tauc gap 13% low and 23% (31 cases, and 1 with no value). Over amorphous materials of all sorts, they were 1% high and 2% for 50 bond lengths, and 1% high and 13% for 53 coordination numbers. No formation energy or thermal conductivity was compared.", "properties": {"density": {"bar": "met", "least_change_taken_as_resolved": "12%"}, "Young's modulus": {"bar": "missed, with an error in a change of 21% (23% among films), against a bar of 11% and 64% for predicting no change", "least_change_taken_as_resolved": "26%"}, "refractive index": {"bar": "missed, with an error in a change of 4.1% among films, against a bar of 3.5% and 19% for predicting no change", "least_change_taken_as_resolved": "7%"}, "dielectric constant κ": {"bar": "missed, with an error in a change of 37% (45% among films), against a bar of 15% and 90% for predicting no change", "least_change_taken_as_resolved": "57%"}, "Tauc gap": {"bar": "missed, with an error in a change of 23%, against a bar of 9% and 39% for predicting no change", "least_change_taken_as_resolved": "26%"}, "mean bond length": {"bar": "missed, with an error in a change of 2.7% among films, against a bar of 2% and 22% for predicting no change", "least_change_taken_as_resolved": "4%"}, "mean coordination number": {"bar": "missed, with an error in a change of 13% (15% among films), against a bar of 10% and 69% for predicting no change", "least_change_taken_as_resolved": "17%"}}}, "atoms_in_the_cell": {"Hf": 13, "O": 65, "Ta": 6, "Y": 8, "Zr": 6}, "density_g_per_cm3": 7.604, "youngs_modulus_gpa": 137.834, "mean_coordination": 6.394, "mean_bond_length_angstrom": 2.147, "formation_energy_ev_per_atom": -3.631, "static_dielectric_constant": 20.44, "refractive_index": 2.105, "tauc_gap_ev": 5.036, "bulk_modulus_gpa": 116.41, "shear_modulus_gpa": 52.905, "electronic_dielectric_constant": 4.291, "hse06_gap_between_levels_at_gamma_ev": 5.01, "failures": [], "structure_from_the_learned_potential": {"cubic_cell_side_angstrom": 10.779, "positions_angstrom": {"Hf": [[0.385, 7.575, 3.269], [4.187, 5.817, 7.911], [2.614, 2.326, 7.631], [9.676, 7.257, 0.342], [8.729, 5.744, 5.851], [10.117, 10.407, 0.909], [0.578, 4.585, 1.52], [7.731, 5.37, 9.266], [0.992, 4.593, 5.382], [5.271, 8.577, 8.918], [6.447, 8.038, 1.519], [4.203, 10.081, 3.458], [2.534, 8.568, 0.617]], "O": [[4.336, 7.708, 7.14], [4.495, 1.805, 6.904], [2.368, 3.216, 5.841], [0.344, 1.014, 2.156], [2.951, 6.186, 9.389], [9.193, 7.781, 6.499], [10.523, 9.229, 4.217], [0.488, 8.211, 8.948], [3.32, 9.024, 9.479], [6.924, 3.249, 2.075], [9.214, 6.765, 9.034], [4.564, 4.435, 3.649], [5.453, 10.42, 8.192], [1.393, 3.788, 8.594], [9.383, 6.67, 4.201], [6.26, 9.129, 10.598], [6.622, 3.64, 9.495], [10.245, 10.258, 7.804], [2.442, 5.855, 6.75], [10.276, 2.224, 7.62], [6.18, 6.285, 2.687], [7.402, 4.718, 4.528], [3.941, 2.347, 0.23], [0.465, 5.85, 10.665], [4.151, 3.762, 8.457], [8.486, 1.805, 3.731], [9.651, 3.515, 2.03], [3.288, 10.11, 1.606], [7.524, 9.045, 8.293], [6.566, 1.252, 0.549], [2.023, 0.54, 6.85], [1.805, 1.283, 9.22], [1.043, 3.625, 3.448], [7.682, 4.606, 7.304], [4.409, 7.647, 1.055], [8.383, 10.753, 1.883], [4.274, 6.981, 4.246], [6.943, 7.069, 5.419], [2.542, 4.634, 1.67], [7.656, 10.514, 5.711], [5.168, 4.779, 6.269], [4.817, 4.955, 0.617], [9.363, 4.026, 9.598], [10.226, 6.145, 2.065], [1.445, 6.367, 4.506], [0.227, 8.567, 1.402], [9.157, 9.18, 10.325], [7.919, 6.051, 0.408], [7.258, 1.495, 7.886], [2.877, 0.804, 4.065], [2.155, 7.163, 2.072], [0.98, 3.026, 0.258], [5.951, 6.503, 8.877], [10.524, 5.421, 6.729], [6.448, 2.169, 5.64], [9.672, 1.115, 10.275], [1.668, 8.907, 6.578], [1.237, 10.165, 10.667], [6.064, 9.225, 3.025], [10.718, 1.15, 4.927], [2.499, 8.997, 4.095], [5.429, 1.078, 3.189], [8.4, 7.977, 2.041], [4.848, 10.157, 5.418], [9.868, 3.706, 5.015]], "Ta": [[6.015, 0.333, 6.493], [9.351, 8.627, 8.147], [5.777, 5.744, 4.665], [10.382, 2.333, 3.412], [10.554, 2.645, 9.372], [7.138, 1.352, 2.411]], "Y": [[8.832, 1.787, 6.076], [2.234, 1.154, 0.746], [2.871, 4.219, 10.335], [7.519, 0.078, 9.703], [4.231, 2.536, 4.645], [8.211, 5.228, 2.542], [0.824, 6.077, 8.504], [8.256, 8.699, 4.429]], "Zr": [[1.484, 10.018, 8.475], [2.875, 7.584, 5.661], [1.365, 10.459, 5.103], [3.925, 5.978, 2.234], [5.708, 3.211, 0.429], [6.056, 3.213, 7.506]]}}, "structure_relaxed_by_dft": {"cubic_cell_side_angstrom": 10.76, "positions_angstrom": {"Hf": [[0.386, 7.57, 3.258], [4.184, 5.801, 7.887], [2.609, 2.322, 7.626], [9.675, 7.241, 0.332], [8.729, 5.723, 5.832], [10.1, 10.386, 0.906], [0.586, 4.579, 1.524], [7.715, 5.363, 9.253], [1.006, 4.595, 5.369], [5.276, 8.553, 8.888], [6.444, 8.024, 1.503], [4.185, 10.056, 3.442], [2.525, 8.534, 0.582]], "O": [[4.335, 7.694, 7.127], [4.481, 1.788, 6.905], [2.365, 3.208, 5.841], [0.335, 1.005, 2.157], [2.96, 6.197, 9.379], [9.181, 7.746, 6.492], [10.495, 9.223, 4.204], [0.481, 8.203, 8.946], [3.308, 9.026, 9.441], [6.923, 3.241, 2.076], [9.213, 6.741, 9.019], [4.558, 4.433, 3.649], [5.451, 10.408, 8.191], [1.401, 3.791, 8.586], [9.386, 6.656, 4.189], [6.249, 9.116, 10.578], [6.62, 3.633, 9.476], [10.208, 10.242, 7.778], [2.445, 5.835, 6.732], [10.275, 2.236, 7.597], [6.175, 6.285, 2.69], [7.392, 4.71, 4.518], [3.934, 2.347, 0.247], [0.482, 5.844, 10.645], [4.152, 3.752, 8.447], [8.466, 1.799, 3.733], [9.638, 3.507, 2.024], [3.266, 10.073, 1.6], [7.483, 8.991, 8.274], [6.55, 1.25, 0.552], [2.027, 0.539, 6.842], [1.78, 1.299, 9.214], [1.05, 3.625, 3.449], [7.674, 4.607, 7.293], [4.403, 7.636, 1.042], [8.366, 10.733, 1.878], [4.271, 6.985, 4.238], [6.938, 7.062, 5.415], [2.551, 4.612, 1.68], [7.632, 10.485, 5.696], [5.166, 4.77, 6.264], [4.824, 4.956, 0.619], [9.344, 4.018, 9.596], [10.207, 6.134, 2.055], [1.453, 6.36, 4.485], [0.226, 8.548, 1.391], [9.132, 9.154, 10.3], [7.894, 6.067, 0.408], [7.245, 1.482, 7.871], [2.857, 0.805, 4.042], [2.146, 7.143, 2.051], [0.985, 3.027, 0.262], [5.944, 6.48, 8.857], [10.517, 5.408, 6.713], [6.425, 2.147, 5.629], [9.663, 1.113, 10.261], [1.655, 8.888, 6.57], [1.229, 10.146, 10.644], [6.055, 9.23, 3.005], [10.699, 1.155, 4.929], [2.477, 8.975, 4.081], [5.386, 1.078, 3.183], [8.394, 7.978, 2.05], [4.807, 10.112, 5.412], [9.848, 3.708, 4.999]], "Ta": [[5.984, 0.327, 6.477], [9.325, 8.604, 8.134], [5.774, 5.746, 4.659], [10.354, 2.336, 3.415], [10.548, 2.639, 9.362], [7.109, 1.339, 2.418]], "Y": [[8.817, 1.758, 6.081], [2.235, 1.142, 0.759], [2.875, 4.223, 10.323], [7.49, 0.072, 9.692], [4.205, 2.538, 4.638], [8.195, 5.221, 2.533], [0.831, 6.069, 8.484], [8.236, 8.691, 4.401]], "Zr": [[1.481, 10.006, 8.464], [2.866, 7.581, 5.648], [1.353, 10.446, 5.094], [3.918, 5.97, 2.234], [5.704, 3.206, 0.431], [6.055, 3.203, 7.493]]}}, "run_times": ["melt and quench on the learned potential PET-MAD-S 1.6 (with VASP's single points, to correct its pressure), 6 runs (96 to 102 atoms): 4,889 to 6,079 s each on 4 vCPUs (AMD EPYC).", "r²SCAN+rVV10 relaxation in VASP, 6 runs (96 to 102 atoms): 326 to 1,006 s each on 16 vCPUs (AMD EPYC).", "r²SCAN response to a field in VASP, 4 runs (98 to 102 atoms): 1,701 to 3,411 s each on 16 vCPUs (AMD EPYC).", "r²SCAN+rVV10 force constants in VASP, 4 runs (98 to 102 atoms): 578 to 1,000 s each on 16 vCPUs (AMD EPYC).", "r²SCAN+rVV10 elastic constants in VASP, 6 runs (96 to 102 atoms): 1,036 to 1,556 s each on 16 vCPUs (AMD EPYC).", "HSE06 levels in VASP, 4 runs (98 to 102 atoms): 296 to 450 s each on 16 vCPUs (AMD EPYC).", "r²SCAN optical spectrum in VASP, 4 runs (98 to 102 atoms): 888 to 1,417 s each on 16 vCPUs (AMD EPYC)."]}